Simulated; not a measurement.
{"formula": "ScNi9Sn2", "space_group": "P4/mmm", "property": "plasma frequency and Fermi velocity", "method": {"name": "r²SCAN", "program": "The DFT code and BoltzTraP2 26.3.1", "known_error": "In our tests on 28 metals, its plasma frequencies missed the measured ones by 13% in the median and were mostly too high, most of all in the magnets Fe and FeSn, at 1.7 and 2.6 times the measured."}, "notes": ["BoltzTraP2 interpolated the bands from 140 irreducible k-points. The sums over the Fermi surface are at 300 K, without spin–orbit coupling. The plasma frequency is Drude's, unscreened. All electrons are taken to have one mean free path λ, which isn't calculated. Correlations that make electrons heavier are left out.", "These are the figures of the magnetic order that is given, and can change much with that order."], "caution": "The crystal's structure or ground state is in some doubt; see the notes after the results.", "values": {"plasma_frequency_eV": 2.56, "rms_fermi_velocity_1e5_m_per_s": 2.29, "resistivity_times_mean_free_path_1e-16_ohm_m2": 20.8, "lowest_plasma_frequency_eV": 2.21, "highest_plasma_frequency_eV": 2.71, "resistivity_times_mean_free_path_along_best_axis_1e-16_ohm_m2": 18.2, "resistivity_times_mean_free_path_along_worst_axis_1e-16_ohm_m2": 28.8, "spin_polarisation_of_current_percent": 25}, "structure": {"cell": {"a": 3.695, "c": 10.983}, "sites": [["Sc", "1a", 0, 0, 0], ["Ni", "1c", 0.5, 0.5, 0], ["Ni", "2e", 0, 0.5, 0.5], ["Ni", "2h", 0.5, 0.5, 0.3347], ["Ni", "4i", 0, 0.5, 0.1662], ["Sn", "2g", 0, 0, 0.3324]], "relaxed_in": "r²SCAN", "starting_structure": "a calculated one from the Alexandria database"}, "ground_state": {"method": "r²SCAN", "program": "dft", "energy_above_hull_meV_per_atom": 28, "magnetic_order": "ferromagnetic", "kind_of_order_is_decided_in_this_method": false}, "notes_on_the_results": {"notes": ["The plasma frequency is 2.71 eV in the ab plane and 2.21 along c, with a root mean square of 2.56.", "The resistivity times λ is 18.2 × 10⁻¹⁶ Ω m² in the ab plane and 28.8 along c, with a harmonic mean of 20.8.", "The mean plasma frequency is 2.02 eV for the majority spin and 1.57 eV for the minority spin, which add in squares. In these sums the two spins have 0.13 and 0.47 states per eV and atom, with root-mean-square velocities of 3.92 and 1.58 × 10⁵ m/s. With one relaxation time, the current's spin polarisation is 25%, in favour of the majority spin.", "The remaining notes are on the crystal's structure and ground state.", "The magnetic order is undecided, since the lowest states are too close to rank with confidence. DFT often gives a metal weak moments that the real one lacks, so this one's may not be real."]}, "run_times": {"this_property": ["r²SCAN single point with band energies, 3 runs (12 atoms, 784 k-points, spin-polarised): from 22 s (bands at 60 k-points) to 44 s (bands at 320 k-points) on 16 vCPUs (AMD EPYC), summing to 94 s.", "BoltzTraP2, band interpolation and Boltzmann transport, 2 runs (12 atoms, 23 bands): 8 s (60 irreducible k-points) and 8 s (140 irreducible k-points) on 4 vCPUs (AMD EPYC).", "Together these used 26 vCPU-minutes."]}}